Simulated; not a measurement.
{"formula": "Sr2LaUS6", "space_group": "P2_1/c", "property": "magnetic ground state among collinear orders", "method": {"name": "r²SCAN+rVV10", "program": "dft", "known_error": "On compounds of Ce, Yb and the actinides in our tests, it told rightly whether a magnet has a net moment or is an antiferromagnet in 29 of 41, and gave moments to 30 of 43 that have no magnetic order. Its competing phases and elements may have used any of our builds. Put on one zero, their energies agreed within 0.13 meV per atom in nine of ten, but about one magnetic run in fifty ended in another state."}, "notes": ["The moments are spins alone, and a site's is that within a sphere whose radius is about 0.4 of its atom's shortest bond.", "A label such as S1 counts that element's sites, in the structure's order.", "The values with spin–orbit coupling rest on a further run, with no atom moved and the spins started along c. All the others leave it out. A small change in an actinide's spin doesn't show that the coupling matters little.", "A partly filled 5f shell has several states in r²SCAN, and a calculation can end in one that is up to 0.1 eV per atom above the lowest, with another gap and another ranking of the magnetic orders.", "The moments on uranium are the spins alone, without the orbital moment, which opposes the spin and is usually as large or larger. The real moments on uranium, and their order, may be quite different, or they may vanish.", "r²SCAN puts the filled 5f levels of uranium too high and the empty ones too low, so the real gap may be much wider than r²SCAN's.", "With spin–orbit coupling a gap in r²SCAN+rVV10 is usually too narrow, so it needn't be nearer the real one than the gap without."], "caution": "Some of these results are doubtful; see the notes after them.", "values": {"magnetic_order": "antiferromagnetic", "kind_of_order_is_decided_in_this_method": true, "net_moment_μB_per_formula_unit": 0.0, "site_moments_μB": {"U": [1.18, -1.18], "S1": [0.04, -0.04], "S2": [0.04, -0.04], "S3": [0.04, -0.04]}, "with_spin_orbit": {"sizes_of_spin_moments_μB": {"U": 1.07}}, "without_it_on_the_same_k_points": {"sizes_of_spin_moments_μB": {"U": 1.18}}, "list_of_orders": [{"order": "the ground state's order (spins opposed in all of the U–U pairs at 6.98 Å, all at 7.24 Å and none at 7.26 Å)", "energy_meV_per_magnetic_atom": -1.1}, {"order": "spins opposed in all of the U–U pairs at 6.98 Å, none at 7.24 Å and all at 7.26 Å", "energy_meV_per_magnetic_atom": -1.0}, {"order": "spins opposed in none of the U–U pairs at 6.98 Å, half at 7.24 Å and half at 7.26 Å", "energy_meV_per_magnetic_atom": -0.8}, {"order": "spins opposed in all of the U–U pairs at 6.98 Å, half at 7.24 Å and half at 7.26 Å", "energy_meV_per_magnetic_atom": 0.0}, {"order": "parallel spins", "energy_meV_per_magnetic_atom": 0}]}, "structure": {"cell": {"a": 6.975, "b": 7.542, "c": 12.352, "beta": 124.11}, "sites": [["Sr", "4e", 0.2791, 0.0832, 0.75], ["La", "2a", 0, 0, 0], ["U", "2d", 0.5, 0, 0.5], ["S", "4e", 0.1348, 0.0471, 0.2624], ["S", "4e", 0.2606, 0.6811, 0.0634], ["S", "4e", 0.3969, 0.2037, 0.0695]], "relaxed_in": "r²SCAN+rVV10", "starting_structure": "a calculated one from the Alexandria database"}, "ground_state": {"method": "r²SCAN+rVV10", "program": "dft", "energy_above_hull_meV_per_atom": 41}, "notes_on_the_results": {"notes": ["By their coarse meshes of k-points, the list's energies can be several meV off.", "Spins are opposed in all of the U–U pairs at 6.98 Å and in all at 7.24 Å. The spins form alternating (1 0 −2) layers, 5.7 Å apart. With its spins parallel, the net moment is 1.00 μB per formula unit, which counts the spin outside the spheres too.", "This is the lowest state found from seven collinear starts. The list's distances and energies, per U, are from rougher runs with fewer k-points, on the structure relaxed from parallel spins. With the full k-points, and relaxed only where that promised a gain, this state lies 1.1 meV per U below parallel spins. Relaxing this order promised next to no gain, so its structure is the one to which the parallel start relaxed. The list leaves out further states, from 0.0 up.", "The ground state's band edges weren't searched for again with spin–orbit coupling, so its gap with that may be too wide."]}}